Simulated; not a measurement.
{"formula": "TaCoB", "space_group": "Pmmn", "property": "electric field gradients and quadrupole couplings", "method": {"name": "r²SCAN", "program": "dft", "known_error": "In our tests on 74 crystals, none a known magnet or with a U, 83 quadrupole couplings lay typically 10% from the measured ones, but small ones can be far off, and in four salts with nearly degenerate d orbitals Fe's Mössbauer splittings were mostly 1.6 to 3 times too large."}, "notes": ["The gradients are for atoms at rest. Vzz is the tensor's principal value of largest size. A coupling is the size of eQVzz/h, for the isotope's tabulated quadrupole moment Q (Stone, IAEA, INDC(NDS)-0833, 2021). A site's number counts its element's sites in the structure's order.", "Spin–orbit coupling is left out, which can move the gradients at and beside Ta. In our tests it moved some heavy elements' by next to nothing, and Bi's in Bi₂Se₃ by over half.", "The gradients are those of the magnetic state, whose order, uneven filling of the orbitals or slight distortion can give a site a gradient or an asymmetry that the structure's symmetry forbids. Where it makes a site's atoms differ, the largest is given. An NQR line leaves out the hyperfine field of that order, which would split it.", "The remaining notes are on the crystal's structure and ground state.", "A real form can lie above another if it is made at high pressure or temperature. DFT can also misrank two forms, as r²SCAN puts rutile above anatase, and hcp Co above bcc.", "r²SCAN puts the magnetic metals Cr, Fe and Co too low in energy beside many of their compounds, so one that has been made can seem unstable, most of all where that element is among its competing phases.", "r²SCAN can give a metal moments that are too large, or that the real one lacks, and can choose the wrong order."], "caution": "Some of these results are doubtful; see the notes after them.", "structure": {"origin_choice": 2, "cell": {"a": 3.216, "b": 17.082, "c": 5.922}, "sites": [["Ta", "2a", 0.25, 0.25, 0.1446], ["Ta", "4e", 0.25, 0.0708, 0.032], ["Ta", "4e", 0.25, 0.1259, 0.5272], ["Co", "2b", 0.25, 0.75, 0.5107], ["Co", "4e", 0.25, 0.524, 0.6448], ["Co", "4e", 0.25, 0.6771, 0.1441], ["B", "2a", 0.25, 0.25, 0.7329], ["B", "4e", 0.25, 0.5481, 0.2647], ["B", "4e", 0.25, 0.6485, 0.7654]], "relaxed_in": "r²SCAN", "starting_structure": "a calculated one from the Materials Project"}, "values": {"sites": {"Ta1": {"Vzz_1e21_V_per_m2": -0.73, "asymmetry": 0.28, "isotope": "181Ta", "quadrupole_coupling_size_MHz": 55.6, "highest_NQR_line_MHz": 11.8}, "Ta2": {"Vzz_1e21_V_per_m2": -3.52, "asymmetry": 0.24, "isotope": "181Ta", "quadrupole_coupling_size_MHz": 269, "highest_NQR_line_MHz": 57.4}, "Ta3": {"Vzz_1e21_V_per_m2": -3.97, "asymmetry": 0.54, "isotope": "181Ta", "quadrupole_coupling_size_MHz": 305, "highest_NQR_line_MHz": 63.3}, "Co1": {"Vzz_1e21_V_per_m2": 1.12, "asymmetry": 0.89, "isotope": "59Co", "quadrupole_coupling_size_MHz": 11.4, "highest_NQR_line_MHz": 2.22}, "Co2": {"Vzz_1e21_V_per_m2": 2.56, "asymmetry": 0.7, "isotope": "59Co", "quadrupole_coupling_size_MHz": 26.0, "highest_NQR_line_MHz": 5.29}, "Co3": {"Vzz_1e21_V_per_m2": 2.5, "asymmetry": 0.01, "isotope": "59Co", "quadrupole_coupling_size_MHz": 25.4, "highest_NQR_line_MHz": 5.44}, "B1": {"Vzz_1e21_V_per_m2": 0.05, "asymmetry": 0.32, "Vzz_axis": "along a", "isotope": "11B", "quadrupole_coupling_size_MHz": 0.048, "highest_NQR_line_MHz": 0.025}, "B2": {"Vzz_1e21_V_per_m2": 0.28, "asymmetry": 0.25, "Vzz_axis": "at 48° to its shortest bond (to Co)", "isotope": "11B", "quadrupole_coupling_size_MHz": 0.271, "highest_NQR_line_MHz": 0.137}, "B3": {"Vzz_1e21_V_per_m2": -0.32, "asymmetry": 0.1, "Vzz_axis": "along a", "isotope": "11B", "quadrupole_coupling_size_MHz": 0.318, "highest_NQR_line_MHz": 0.159}}}, "ground_state": {"method": "r²SCAN", "program": "dft", "energy_above_hull_meV_per_atom": 9, "magnetic_order": "antiferromagnetic"}, "notes_on_the_results": {"notes": ["By Löwdin's projections, B1's p orbital along the axis of Vzz holds 0.96 electrons, and the two across it 0.99 each on average; B2's p orbital along the axis of Vzz holds 0.96 electrons, and the two across it 0.97 each on average; B3's p orbital along the axis of Vzz holds 0.96 electrons, and the two across it 0.97 each on average. These counts move charge from anions to cations, so they compare only between sites with like neighbours, and to about 0.03 electron. In our tests an imbalance of under 0.2 electron followed the gradient poorly.", "At Ta1, Ta2, Ta3, Co1, Co2 and Co3, a coarser mesh of k-points may change the gradient by up to a quarter, or by 0.04 × 10²¹ V/m² where it is small.", "Where the asymmetry is near 1, Vzz's sign and axis say little.", "The remaining notes are on the crystal's structure and ground state.", "The crystal lies 9 meV per atom above another structure of this formula, one built by analogy with a form of TaFeB, in space group P-62m."]}, "run_times": {"this_property": ["r²SCAN single point with electric field gradients, 2 runs (60 atoms, spin-polarised): 2.6 min (100 k-points) and 8.1 min (160 k-points) on 16 vCPUs (AMD EPYC).", "r²SCAN single point (60 atoms, 144 k-points, spin-polarised): 9.2 min on 16 vCPUs (AMD EPYC).", "Together these used 5.3 vCPU-hours."]}}